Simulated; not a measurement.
{"formula": "Cs2Te3", "space_group": "Cmc2_1", "property": "dielectric response", "method": {"name": "r²SCAN perturbation theory for the field, and r²SCAN+rVV10 finite displacements for the vibrations, at 0 K", "program": "dft", "known_error": "In our tests against measurements, in r²SCAN, electronic permittivities of main-group and closed-shell compounds were typically 4% too high (65 crystals), and static ones under 20 were 4% off (85, mostly measured at room temperature)."}, "notes": ["In our tests on crystals that have gaps under 1.5 eV and no Pb or Bi, the electronic permittivity was up to 40% off.", "The indices and the reflectance, at normal incidence, hold well below the gap and above the vibrations, and the polarisability is by Clausius and Mossotti's relation. A single permittivity is a mean over directions, and the single index and the reflectance follow from the mean electronic permittivity. The principal indices are listed lowest first, and the birefringence is their spread.", "Tensors have x along a and y in the plane of a and b, and a Born tensor is that of the atom at its site's listed position, with a row for each direction of the field. An element's sites are numbered in the structure's order.", "The listed frequencies are harmonic, at Γ and transverse, with each degenerate set given once. Stability away from Γ wasn't calculated.", "The static permittivity is for a cell that keeps its shape, so it leaves out any part from a piezoelectric strain.", "The values leave out spin–orbit coupling.", "The remaining notes are on the crystal's structure and ground state.", "Without spin–orbit coupling, a narrow gap in r²SCAN+rVV10 of a compound of Sb, Te, Hg or Tl can be too wide as well as too narrow."], "caution": "Some of these results are doubtful; see the notes after them.", "structure": {"cell": {"a": 8.581, "b": 12.132, "c": 8.567}, "sites": [["Cs", "4a", 0, 0.0802, 0], ["Cs", "4a", 0, 0.4095, 0.2168], ["Te", "4a", 0, 0.2808, 0.6539], ["Te", "8b", 0.2495, 0.3326, 0.8516]], "relaxed_in": "r²SCAN+rVV10", "starting_structure": "a calculated one from the Materials Project"}, "values": {"static_permittivity": 10.4, "electronic_permittivity": 7.49, "ionic_permittivity": 2.94, "refractive_index": 2.74, "principal_refractive_indices": [2.007, 2.84, 3.222], "birefringence": 1.215, "reflectance_below_the_gap": 0.216, "electronic_polarisability_Å3_per_formula_unit": 36.4, "static_permittivity_tensor": [[14.4, 0, 0], [0, 5.94, 0], [0, 0, 10.9]], "electronic_permittivity_tensor": [[10.4, 0, 0], [0, 4.03, 0], [0, 0, 8.07]], "born_charges_e": [{"site": "Cs1", "mean": 1.23, "tensor": [[1.25, 0, 0], [0, 1.35, 0.16], [0, 0.09, 1.09]]}, {"site": "Cs2", "mean": 1.18, "tensor": [[0.89, 0, 0], [0, 1.41, 0.1], [0, 0.1, 1.25]]}, {"site": "Te1", "mean": 1.17, "tensor": [[2.96, 0, 0], [0, -0.61, 0.82], [0, 1.94, 1.16]]}, {"site": "Te2", "mean": -1.79, "tensor": [[-2.55, -0.66, -1.22], [-0.16, -1.08, -0.15], [-0.88, -0.52, -1.75]]}], "infrared_active_frequencies_cm-1": [27, 32, 40, 44, 50, 53, 57, 60, 61, 66, 69, 70, 79, 81, 83, 90, 90, 96, 147, 151, 165], "permittivity_that_each_adds": [0.02, 0.03, 0.47, 0.03, 0.02, 0.16, 0.0, 0.11, 0.05, 0.01, 0.1, 0.11, 0.08, 0.37, 0.33, 0.04, 0.04, 0.04, 0.67, 0.24, 0.02], "other_optical_frequencies_cm-1": [35, 42, 48, 63, 72, 162], "highest_polar_longitudinal_frequency_cm-1": 167}, "ground_state": {"method": "r²SCAN+rVV10", "program": "dft", "energy_above_hull_meV_per_atom": 0, "magnetic_order": "none"}, "notes_on_the_results": {"notes": ["The least direct gap is only 0.92 eV in r²SCAN+rVV10, whose gaps are usually too narrow, so the electronic permittivity and the figures that grow with it may be too large. In our tests r²SCAN's ε∞ was 7% above measurement in GaAs, but 29% in Cu₂O, whose band edge has d states.", "Of the 2.94 that the ions add to the mean permittivity, 0.67 comes from the vibration at 147 cm⁻¹ (kinetic energy 100% Te), 0.47 from that at 40 cm⁻¹ (67% Te and 33% Cs) and 0.37 from that at 81 cm⁻¹ (55% Cs and 45% Te). The polar vibrations' mean frequency, weighted by what each adds and taken over inverse squares, is 67 cm⁻¹. That leaves out those under 40 cm⁻¹, which together add only 0.05.", "The lowest optical vibration's kinetic energy is 51% Te and 49% Cs, and the highest one's 100% Te."]}, "run_times": {"this_property": ["r²SCAN+rVV10 finite-difference Γ-point phonons with their ground state (10 atoms, 60 k-points): 8 s on one H100 GPU.", "r²SCAN DFPT permittivity and Born charges with their ground state (10 atoms, 60 k-points, 84-point k-mesh for the density and further k-points of its own for the field's response): 3.6 min on 4 vCPUs (AMD EPYC 9R45).", "Together these used 14 vCPU-minutes and 8 s of an H100."]}}